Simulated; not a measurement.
{"formula": "MnCl3F4", "space_group": "P-1", "property": "orbital make-up of the electronic states", "method": {"name": "r²SCAN+rVV10, with Löwdin's projections of the states", "program": "our DFT code", "known_error": "In our tests on 61 crystals, our DFT code and VASP agreed within 0.05 eV on a centre and 1 point on a share nine times in ten, but another choice of orbitals often changes a share by 10 to 60% of itself, and typically moves a centre by 0.1 eV, or by 0.3 for an early metal's d and 0.7 for a metal's p."}, "notes": ["Our DFT code projects the states on free atoms' orbitals, made orthogonal by Löwdin's method, and our own script averages over energy, so counts and shares are approximate.", "A shell's centre is the mean energy of the middle 80% of its filled states, over all its element's atoms, and its marks are the means around their 10% and 90% points. Its count includes its share of the bonds, so a formally empty shell has one too.", "What a shell has below the lowest energy that is counted, as in the 2s bands of N, O and F, is left out, so its count can be short.", "Energies are from the Fermi level, and states are counted down to −12 eV. A shell may have gaps between its marks, so its centre is a mean and needn't be a level. Weight in a distant band can pull a mark far out, and the centre too.", "Densities of states are of both spins, and are converged to about 5%, except beside narrow peaks and in dips. Those at the Fermi level are averaged over about 0.1 eV, so beside a steep edge they take in its tail.", "The rest of the states lies in shells that aren't named, such as most elements' outer s, or in no orbital, as between the atoms. Most metals' empty p shells aren't projected on, so their neighbours' counts and shares take in part of that weight.", "The remaining notes are on the crystal's structure and ground state.", "Without a U, r²SCAN+rVV10 can turn an insulating oxide or halide with moments into a metal.", "r²SCAN+rVV10 can give a metal moments that are too large, or that the real one lacks, and can choose the wrong order."], "caution": "The crystal's structure or ground state is in some doubt; see the notes after the results.", "values": {"filled_shells": {"Mn 3d": {"electrons_per_atom": 4.6, "centre_eV": -4.23, "lower_mark_eV": -6.7, "upper_mark_eV": -1.5}, "Cl 3p": {"electrons_per_atom": 4.8, "centre_eV": -2.63, "lower_mark_eV": -5.5, "upper_mark_eV": -0.4}, "F 2p": {"electrons_per_atom": 5.5, "centre_eV": -4.4, "lower_mark_eV": -6.6, "upper_mark_eV": -2.5}}, "states_at_the_fermi_level_per_eV_per_atom": 0.3, "mean_states_per_eV_per_atom_in_ranges_from_the_fermi_level": {"−1.5 to 0 eV": 0.5, "−0.3 to 0 eV": 0.41, "0 to 0.3 eV": 0.13, "0 to 1.5 eV": 0.056}, "shares_at_the_fermi_level_percent": {"Cl 3p": 84, "Mn 3d": 10, "F 2p": 4, "the rest": 1}, "states_at_the_fermi_level_per_eV_per_atom_of_its_element": {"Mn 3d": 0.25, "Cl 3p": 0.68, "F 2p": 0.027}}, "structure": {"cell": {"a": 3.768, "b": 8.927, "c": 9.462, "alpha": 113.82, "beta": 93.2, "gamma": 89.15}, "sites": [["Mn", "2i", 0.0158, 0.1064, 0.1702], ["Cl", "2i", 0.5743, 0.6186, 0.3967], ["Cl", "2i", 0.6195, 0.1884, 0.6328], ["Cl", "2i", 0.6063, 0.5985, -0.0042], ["F", "2i", -0.0055, 0.1203, -0.0276], ["F", "2i", 0.0412, 1.0587, 0.3306], ["F", "2i", 0.0198, 0.3165, 0.2704], ["F", "2i", 0.485, 0.9006, 0.8401]], "relaxed_in": "r²SCAN+rVV10", "starting_structure": "a calculated one from the Alexandria database"}, "ground_state": {"method": "r²SCAN+rVV10", "program": "our DFT code", "energy_above_hull_meV_per_atom": 28, "magnetic_order": "antiferromagnetic"}, "notes_on_the_results": {"notes": ["Within 1.5 eV of the Fermi level the density of states, per eV and atom and averaged over about 0.1 eV, is highest (1.21) at −0.55 eV. It stays above half of that from −0.72 to −0.23 eV. Unaveraged, it is under 0.002, as in a gap or a very light band, from about −1.58 to −1.33 eV.", "The remaining notes are on the crystal's structure and ground state.", "The crystal's relaxation moved far from the starting structure."]}, "run_times": {"this_property": ["Our DFT code, r²SCAN+rVV10 single point with density of states (32 atoms, 120 k-points, 630-point k-mesh for the density of states, spin-polarised): 14 min on 16 vCPUs (Intel Xeon)."]}}